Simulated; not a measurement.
{"formula": "CsPaI6", "space_group": "R-3m", "property": "refractive index and optical absorption", "method": {"name": "r²SCAN+rVV10 by independent particles, moved to HSE06's gap, without excitons, local fields, phonons or spin–orbit coupling", "program": "dft", "known_error": "In our tests on 54 crystals with direct gaps over 1.2 eV, it missed the refractive index measured below the gap by 3% on average, while Abbe numbers were about a quarter too high, and absorption near the edge was often only half the measured."}, "notes": ["If p, d or f levels of Pa and I form a band edge, spin–orbit coupling mixes them, which can brighten a weak or forbidden transition, though not one that parity forbids. r²SCAN+rVV10 misplaces the f levels of Pa, so the transitions from or to them are unreliable.", "The onsets share the error of HSE06's gap. In our three tests on gaps that end in an empty f level, HSE06 without spin–orbit coupling lay 0 to 1.1 eV above the measured optical gap.", "The remaining notes are on the crystal's structure and ground state.", "Few compounds of Pa have been made, so a missing competing phase is likelier than usual.", "Where empty 5f levels set the gap, that in r²SCAN+rVV10 can be far narrower than a hybrid functional's, and we haven't tested it against measurement.", "With spin–orbit coupling a gap in r²SCAN+rVV10 is usually too narrow, so it needn't be nearer the real one than the gap without."], "caution": "Some of these results are doubtful; see the notes after them.", "structure": {"cell": {"a": 11.3, "c": 10.281}, "sites": [["Cs", "3a", 0, 0, 0], ["Pa", "3b", 0, 0, 0.5], ["I", "18h", 0.1224, 0.8776, 0.6647]], "relaxed_in": "r²SCAN+rVV10", "starting_structure": "a calculated one from the Alexandria database"}, "values": {"refractive_index_at_long_wavelengths": 2.09, "electronic_permittivity": 4.35, "refractive_index_at_589_nm": 2.26, "refractive_index_at_589_nm_by_polarisation": {"across c": 2.26, "along c": 2.27}, "birefringence_at_long_wavelengths": 0.008, "birefringence_at_589_nm": 0.015, "abbe_number": null, "onset_of_direct_absorption_at_1_per_μm_eV": 2.41, "onset_above_band_gap_eV": 0.19, "onset_of_direct_absorption_at_10_per_μm_eV": 2.99, "direct_absorption_at_589_nm_per_μm": 0, "efficiency_of_an_ideal_solar_cell_0.5_μm_thick_by_direct_absorption_percent": 12.7}, "ground_state": {"method": "r²SCAN+rVV10", "program": "dft", "energy_above_hull_meV_per_atom": 0, "magnetic_order": "none"}, "notes_on_the_results": {"notes": ["Every transition is moved up by 0.97 eV, which makes the least direct gap 2.22 eV, as in HSE06. That is also its band gap, to within 0.02 eV.", "The transition across r²SCAN+rVV10's least direct gap, at Γ, is forbidden or nearly so: its Kane energy 2|p|²/m is under 0.01 eV. No transition at that point up to 3.0 eV higher has a mean Kane energy of 1 eV.", "The polarisations' onsets lie close together: their spread, from where one reaches 1 per μm to where all do, is 0.07 eV.", "Up to 9 eV, the mean ε₂, smoothed by 0.1 eV, has peaks of 4.2 at 3.2 eV and 5.3 at 5.5 eV.", "The mean index rises by 0.2178 from 656 to 486 nm, for an Abbe number of 5.8, which doesn't count, since the crystal absorbs at or near those wavelengths.", "Sunlight (AM1.5G) offers 10.4 mA/cm² above the band gap of 2.21 eV, of which a film 500 nm thick on a mirror, with no reflection at its front, absorbs 7.3. With only the radiative loss of a perfect absorber with that gap, a film's efficiency would be 12.7%.", "Spin–orbit coupling, which is left out, narrows the least direct gap by 0.18 eV, and may move the onsets by as much. The absorption at 589 nm could then be much stronger.", "The remaining notes are on the crystal's structure and ground state.", "The crystal's relaxation began in space group C2/m with 8 atoms in the primitive cell, and ended within 0.03 Å of the higher symmetry of space group R-3m."]}, "run_times": {"this_property": ["HSE06 single point with band energies (8 atoms, 48 k-points, bands at 3 k-points): 4.6 min on 16 vCPUs (Intel Xeon).", "r²SCAN+rVV10 single point with independent-particle optics (8 atoms, 48 k-points, 24-point k-mesh for the optics, 136 bands, k·p interpolation between the k-points): 1.8 min on 4 vCPUs (Intel Xeon).", "r²SCAN+rVV10 single point with independent-particle optics (8 atoms, 48 k-points, 1 k-point for the optics, 28 empty bands): 63 s on 4 vCPUs (Intel Xeon).", "Together these used 85 vCPU-minutes."]}}